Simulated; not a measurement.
{"formula": "Hf4SnSi", "space_group": "P4/mcc", "property": "plasma frequency and Fermi velocity", "method": {"name": "r²SCAN", "program": "The DFT code and BoltzTraP2 26.3.1", "known_error": "In our tests on 28 metals, its plasma frequencies missed the measured ones by 13% in the median and were mostly too high, most of all in the magnets Fe and FeSn, at 1.7 and 2.6 times the measured."}, "notes": ["BoltzTraP2 interpolated the bands from 1375 irreducible k-points. The sums over the Fermi surface are at 300 K, without spin–orbit coupling. The plasma frequency is Drude's, unscreened. All electrons are taken to have one mean free path λ, which isn't calculated. Correlations that make electrons heavier are left out."], "structure": {"cell": {"a": 6.71, "c": 5.411}, "sites": [["Hf", "8m", 0.1665, 0.3589, 0], ["Sn", "2a", 0, 0, 0.25], ["Si", "2c", 0.5, 0.5, 0.25]], "relaxed_in": "r²SCAN", "starting_structure": "a calculated one from the Alexandria database"}, "values": {"plasma_frequency_eV": 3.22, "rms_fermi_velocity_1e5_m_per_s": 4.72, "resistivity_times_mean_free_path_1e-16_ohm_m2": 24.1, "lowest_plasma_frequency_eV": 2.59, "highest_plasma_frequency_eV": 4.22, "resistivity_times_mean_free_path_along_best_axis_1e-16_ohm_m2": 15.1, "resistivity_times_mean_free_path_along_worst_axis_1e-16_ohm_m2": 34.4}, "ground_state": {"method": "r²SCAN", "program": "dft", "energy_above_hull_meV_per_atom": 61, "magnetic_order": "none"}, "notes_on_the_results": {"notes": ["The plasma frequency is 2.59 eV in the ab plane and 4.22 along c, with a root mean square of 3.22. On their own k-mesh, these sums have 0.36 states per eV and atom at the Fermi level.", "The resistivity times λ is 34.4 × 10⁻¹⁶ Ω m² in the ab plane and 15.1 along c, with a harmonic mean of 24.1."]}, "run_times": {"this_property": ["r²SCAN single point with band energies (12 atoms, 180 k-points, bands at 42 k-points): 38 s on 4 vCPUs (Intel Xeon).", "r²SCAN single point with band energies, 8 runs (12 atoms, 180 k-points): from 10 s (bands at 96 k-points) to 2.0 min (bands at 1,375 k-points) on 16 vCPUs, summing to 6.8 min.", "BoltzTraP2, band interpolation and Boltzmann transport, 5 runs (12 atoms, 10 bands): from 3 s (42 irreducible k-points) to 22 s (1,375 irreducible k-points) on 4 vCPUs (AMD EPYC), summing to 42 s.", "Together these used 1.9 vCPU-hours."]}}